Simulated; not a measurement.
{"formula": "V3S", "space_group": "P4_2/nbc", "property": "surface energy and work function", "of": {"face": "(1 1 0)", "termination": "V, with 2 V at 0.35 Å beneath it as cut"}, "method": {"name": "r²SCAN on a slab", "program": "dft", "known_error": "In our r²SCAN tests, work functions were 0.2 eV too low on average and up to 0.7 (37 faces of 16 crystals), and five elements' mean surface energies within 21% of measurement; compounds' are untested."}, "notes": ["The surface stress is rough: in our test on one face of a metal, it went from 0.8 to 1.9 N/m with the mesh and the thickness.", "The cut breaks 46.2 V–V (2.62 to 3.03 Å) and 13.2 V–S (2.37 Å) bonds per nm², for the two new faces together.", "The slab is bare and stoichiometric. A learned potential (PET-OMat) chose its cut and starting positions, from which r²SCAN relaxed it, with its middle held. A reconstruction may have been missed, and no other thickness was tried."], "structure": {"origin_choice": 2, "cell": {"a": 9.277, "c": 4.624}, "sites": [["V", "8h", 0.6026, 0.25, 0], ["V", "8j", 0.0471, 0.0471, 0.25], ["V", "8j", 0.6603, 0.6603, 0.25], ["S", "8i", 0.541, 0.25, 0.5]], "relaxed_in": "r²SCAN", "starting_structure": "a calculated one from the Materials Project", "slab": {"atoms": 64, "thickness_A": 13.1, "surface_cell": {"a": 4.62, "b": 13.12, "gamma": 90.0}}}, "values": {"surface_energy_J_per_m2": 1.72, "work_function_eV": 3.31, "tensile_surface_stress_averaged_over_directions_N_per_m": -0.7, "outer_atoms_move_out_from_slab_middle_A": {"V": -0.34}}, "ground_state": {"method": "r²SCAN", "program": "dft", "energy_above_hull_meV_per_atom": 32, "magnetic_order": "none"}, "run_times": {"this_property": ["The learned potential PET-OMat, first guess at the structure, which DFT may not use (32 atoms): 10 s on 4 vCPUs (AMD EPYC).", "The learned potential PET-OMat, screening and relaxations of candidate slabs, 4 runs: from 48 s (at most 112 atoms, 1 face) to 4.3 min (at most 177 atoms, 5 faces) on 16 vCPUs (AMD EPYC), summing to 8.8 min.", "r²SCAN relaxation in a fixed cell, 3 runs (cell with vacuum): from 71 s (64 atoms, 24 k-points, 5 steps) to 3.9 min (96 atoms, 16 k-points, 7 steps) on 16 vCPUs (AMD EPYC), summing to 7.8 min.", "r²SCAN single point, 6 runs: from 36 s (32 atoms, 540 k-points) to 3.3 min (96 atoms, 36 k-points, cell with vacuum) on 16 vCPUs (AMD EPYC), summing to 9.2 min.", "Together these used 6.9 vCPU-hours.", "These runs were for 3 cuts of its faces together."]}}